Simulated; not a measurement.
{"formula": "BaNpHfO6", "space_group": "P-31c", "property": "magnetic ground state among collinear orders", "method": {"name": "r²SCAN+U (U = 1 eV on Np)", "program": "dft", "known_error": "Our tests don't give its error for the magnetic order of a compound of Np or Pu, and it can choose the wrong order, or give one to a crystal that really has none."}, "notes": ["The moments are spins alone, and a site's is that within a sphere whose radius is about 0.4 of its atom's shortest bond.", "The values with spin–orbit coupling rest on a further run, with no atom moved and the spins started along c. All the others leave it out. A small change in an actinide's spin doesn't show that the coupling matters little.", "The moments on neptunium are the spins alone, without the orbital moment, which opposes the spin and is usually as large or larger. The real moments on neptunium, and their order, may be quite different, or they may vanish.", "With spin–orbit coupling a gap in r²SCAN+U is usually too narrow, so it needn't be nearer the real one than the gap without."], "caution": "Some of these results are doubtful; see the notes after them.", "values": {"magnetic_order": "ferromagnetic", "kind_of_order_is_decided_in_this_method": false, "net_moment_μB_per_formula_unit": 1.0, "magnetisation_T": 0.076, "site_moments_μB": {"Np": 1.06, "O": -0.05}, "with_spin_orbit": {"sizes_of_spin_moments_μB": {"Np": 0.97}, "net_spin_moment_μB_per_formula_unit": 0.94}, "without_it_on_the_same_k_points": {"sizes_of_spin_moments_μB": {"Np": 1.06}, "net_spin_moment_μB_per_formula_unit": 1.0}, "list_of_orders": [{"order": "spins opposed in 2/3 of the Np–Np pairs at 5.63 Å and 1/3 at 6.47 Å", "energy_meV_per_magnetic_atom": -0.2}, {"order": "spins opposed in 2/3 of the Np–Np pairs at 5.63 Å and half at 6.47 Å", "energy_meV_per_magnetic_atom": -0.2}, {"order": "spins opposed in 2/3 of the Np–Np pairs at 5.63 Å and 2/3 at 6.47 Å", "energy_meV_per_magnetic_atom": -0.2}, {"order": "parallel spins", "energy_meV_per_magnetic_atom": 0}]}, "structure": {"cell": {"a": 5.628, "c": 11.196}, "sites": [["Ba", "2b", 0, 0, 0], ["Np", "2c", "1/3", "2/3", 0.25], ["Hf", "2d", "2/3", "1/3", 0.25], ["O", "12i", 0.0026, 0.3811, 0.1511]], "relaxed_in": "r²SCAN+U (U = 1 eV on Np)", "starting_structure": "a calculated one from the Alexandria database"}, "ground_state": {"method": "r²SCAN+U", "program": "dft", "energy_above_hull_meV_per_atom": 88}, "notes_on_the_results": {"notes": ["By their coarse meshes of k-points, the list's energies can be several meV off.", "The lowest orders that were compared lie within 1 meV per magnetic atom of each other, so in this method the crystal would order only below about 10 K, if at all, unless other pairs of spins couple more strongly.", "The magnetic order is undecided, since the lowest states are too close to rank with confidence. One of them has opposed spins and no net moment, and the values are for another.", "No state is clearly lower than this one, of those found from seven collinear starts. The list's distances and energies, per Np, are from rougher runs with fewer k-points, on the structure relaxed from parallel spins. With the full k-points, and relaxed only where that promised a gain, the best other state lies 0.2 meV per Np lower. That is so slight that parallel spins are shown by convention. The gap depends on the order: in r²SCAN+U and on the same k-points, another state, with opposed spins and no net moment, has a gap that is 0.12 eV wider. The list leaves out further states, from 0.0 up.", "The electrons with a U may settle in several states, and this is the lowest that a search found in this cell."]}}